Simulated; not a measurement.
{"formula": "BiCo3O8", "space_group": "P2_1", "property": "magnetic ground state among collinear orders", "method": {"name": "r²SCAN+U (U = 2.3 eV on Co)", "program": "dft", "known_error": "On oxides and halides with a U in our tests, it told rightly whether a magnet has a net moment or is an antiferromagnet in 158 of 184, missed measured ordered moments by 0.3 μB on average, and gave an order to 10 of 11 that really have none. Its competing phases and elements may have used any of our builds. Put on one zero, their energies agreed within 0.13 meV per atom in nine of ten, but about one magnetic run in fifty ended in another state."}, "notes": ["The moments are spins alone, and a site's is that within a sphere whose radius is about 0.4 of its atom's shortest bond.", "A label such as Co1 counts that element's sites, in the structure's order.", "The values with spin–orbit coupling rest on a further run, with no atom moved and the spins started along c. All the others leave it out.", "In our tests on oxides, the gap in r²SCAN with a U missed measured ones by 0.5 eV on average, and was about as often too wide as too narrow."], "caution": "Some of these results are doubtful; see the notes after them.", "structure": {"cell": {"a": 8.228, "b": 8.207, "c": 8.278, "beta": 90.16}, "sites": [["Bi", "2a", 0.122, 0, 0.1277], ["Bi", "2a", 0.3725, 0.7492, 0.621], ["Co", "2a", 0.1019, 0.7222, 0.3729], ["Co", "2a", 0.1244, 0.4787, 0.6036], ["Co", "2a", 0.1465, 0.2476, 0.8522], ["Co", "2a", 0.3531, 0.4984, 0.3526], ["Co", "2a", 0.3754, 0.2712, 0.1042], ["Co", "2a", 0.3963, 0.0179, 0.8769], ["O", "2a", 0.0778, 0.7363, 0.1424], ["O", "2a", 0.1048, 0.9533, 0.3811], ["O", "2a", 0.1129, 0.7063, 0.5996], ["O", "2a", 0.1223, 0.2475, 0.6327], ["O", "2a", 0.1237, 0.5029, 0.3773], ["O", "2a", 0.1354, 0.4754, 0.8324], ["O", "2a", 0.1461, 0.2592, 0.0804], ["O", "2a", 0.1694, 0.016, 0.8688], ["O", "2a", 0.3281, 0.7268, 0.3617], ["O", "2a", 0.3513, 0.4906, 0.5792], ["O", "2a", 0.3662, 0.2688, 0.3278], ["O", "2a", 0.3728, 0.2439, 0.8795], ["O", "2a", 0.3808, 0.4935, 0.1219], ["O", "2a", 0.383, 0.0434, 0.1057], ["O", "2a", 0.3954, 0.7924, 0.8852], ["O", "2a", 0.4176, 0.0075, 0.651]], "relaxed_in": "r²SCAN+U (U = 2.3 eV on Co)", "starting_structure": "a calculated one from the Materials Project"}, "values": {"magnetic_order": "antiferromagnetic", "kind_of_order_is_decided_in_this_method": true, "net_moment_μB_per_formula_unit": 0.0, "site_moments_μB": {"Co1": [0.93, -0.93], "Co3": [0.95, -0.95], "Co6": [0.97, -0.97], "Co5": [0.97, -0.97], "O3": [0.06, -0.06], "O5": [0.04, -0.04], "O16": [0.06, -0.06], "O6": [0.07, -0.07], "O1": [0.04, -0.04], "O8": [0.05, -0.05], "O15": [0.06, -0.06], "O14": [0.05, -0.05], "O7": [0.06, -0.06]}, "with_spin_orbit": {"sizes_of_spin_moments_μB": {"Co": {"from": 0.01, "to": 0.97}}}, "without_it_on_the_same_k_points": {"sizes_of_spin_moments_μB": {"Co": {"from": 0.0, "to": 0.97}}}, "list_of_orders": [{"order": "spins opposed in all of the Co5–Co6 pairs at 2.76 Å, all of the Co3–Co6 pairs at 2.81 Å, none of the Co5–Co6 pairs at 2.81 Å, all of the Co1–Co5 pairs at 4.89 Å and none of the Co1–Co1 pairs at 4.91 Å", "energy_meV_per_magnetic_atom": -9.7}, {"order": "the ground state's order (spins opposed in all of the Co5–Co6 pairs at 2.76 Å, all of the Co3–Co6 pairs at 2.81 Å, none of the Co5–Co6 pairs at 2.81 Å, all of the Co1–Co5 pairs at 4.89 Å and all of the Co1–Co1 pairs at 4.91 Å)", "energy_meV_per_magnetic_atom": -9.6}, {"order": "spins opposed in all of the Co5–Co6 pairs at 2.76 Å, none of the Co3–Co6 pairs at 2.81 Å, all of the Co5–Co6 pairs at 2.81 Å, all of the Co1–Co5 pairs at 4.89 Å and none of the Co1–Co1 pairs at 4.91 Å", "energy_meV_per_magnetic_atom": -9.2}, {"order": "parallel spins", "energy_meV_per_magnetic_atom": 0}]}, "ground_state": {"method": "r²SCAN+U", "program": "dft", "energy_above_hull_meV_per_atom": 189}, "notes_on_the_results": {"notes": ["By their coarse meshes of k-points, the list's energies can be several meV off.", "The crystal's structure is within 0.1 Å of space group P4_1.", "Another structure of this formula, one from the Materials Project in space group P4_32_12, lies 6 meV per atom below the crystal.", "Spins are opposed in all of the Co5–Co6 pairs at 2.77 Å and in all of the Co1–Co3 pairs at 2.77 Å. The spins form alternating (100) layers, 1.9 to 2.2 Å apart.", "No state is clearly lower than this one, of those found from 72 collinear starts. The list's distances and energies, per magnetic atom, are from rougher runs with fewer k-points, on the structure relaxed from parallel spins. With the two compared states relaxed and with the full k-points, this state lies 15.6 meV per magnetic atom below parallel spins. The list leaves out further states, from −9.1 up. The atoms that count as magnetic here are 2/3 of the Co.", "The electrons with a U may settle in several states, and this is the lowest that a search found in this cell. A run that starts from free atoms' orbitals, with high parallel spins, ends instead in another insulating state with moments of 2.4 μB. That lies 44 meV per atom above the lowest state that a search of the orbitals finds, with both on a starting guess that a learned potential had relaxed and DFT hadn't."]}}